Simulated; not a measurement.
{"formula": "Sr2CoMoO6", "space_group": "P-1", "property": "refractive index and optical absorption", "method": {"name": "r²SCAN+U by independent particles, moved to HSE06's gap, without excitons, local fields, phonons or spin–orbit coupling", "program": "dft", "known_error": "We have no test on magnets, and in our tests on 54 other crystals with direct gaps over 1.2 eV, it missed the refractive index measured below the gap by 3% on average."}, "notes": ["In a magnet one shift for all transitions is crude, and those within an ion's own shell, which colour many such crystals, are missing.", "The onsets share the error of HSE06's gap. In our tests on 44 magnetic insulators of 3d metals, HSE06 missed the measured gap, mostly an edge of absorption, by 0.7 eV on average, and was usually too wide.", "The remaining notes are on the crystal's structure and ground state.", "In our tests on oxides, the gap in r²SCAN with a U missed measured ones by 0.5 eV on average, and was about as often too wide as too narrow.", "r²SCAN+U can choose the wrong magnetic order, or give one to a crystal that really has none.", "With a U, an order of the d orbitals can distort a crystal far more than it really does."], "caution": "The crystal's structure or ground state is in some doubt; see the notes after the results.", "values": {"refractive_index_at_long_wavelengths": 2.32, "electronic_permittivity": 5.38, "refractive_index_at_589_nm": 2.49, "refractive_index_at_589_nm_by_polarisation": {"at 35° from b": 2.48, "at 7° from c": 2.49, "at 53° from a": 2.5}, "birefringence_at_long_wavelengths": 0.01, "birefringence_at_589_nm": 0.017, "abbe_number": null, "onset_of_direct_absorption_at_1_per_μm_eV": 2.8, "onset_above_band_gap_eV": 0.33, "onset_of_direct_absorption_at_10_per_μm_eV": 2.95, "direct_absorption_at_589_nm_per_μm": 0, "efficiency_of_an_ideal_solar_cell_0.5_μm_thick_by_direct_absorption_percent": 6.7}, "structure": {"cell": {"a": 5.573, "b": 5.582, "c": 5.591, "alpha": 119.51, "beta": 119.88, "gamma": 90.26}, "sites": [["Sr", "2i", 0.2522, 0.747, 0.4996], ["Co", "1a", 0, 0, 0], ["Mo", "1e", 0.5, 0.5, 0], ["O", "2i", 0.2219, 0.7017, 0.9925], ["O", "2i", 0.2752, 0.2067, 0.9616], ["O", "2i", 0.2832, 0.2809, 0.5206]], "relaxed_in": "r²SCAN+U (U = 2.3 eV on Co and 2.7 eV on Mo)", "starting_structure": "a calculated one from the Materials Project"}, "ground_state": {"method": "r²SCAN+U", "program": "dft", "energy_above_hull_meV_per_atom": 0, "magnetic_order": "antiferromagnetic"}, "notes_on_the_results": {"notes": ["Every transition is moved up by 0.62 eV, which makes the least direct gap 2.59 eV, as in HSE06. The band gap in HSE06 is 2.47 eV, and without phonons nothing is absorbed between the two.", "The transition across r²SCAN+U's least direct gap is forbidden or nearly so: its Kane energy 2|p|²/m is under 0.01 eV. The first transition at that point whose mean Kane energy is 1 eV or more lies 1.66 eV higher.", "Some polarisation reaches 1 per μm at 2.77 eV, and at 2.86 eV all of them do, a spread of 0.09 eV. The first polarisation lies at 12° from a and the last at 41° from b, 80° apart.", "Up to 10 eV, the mean ε₂, smoothed, has peaks of 4.3 at 3.3 eV, 7.9 at 4.9 eV and 5.0 at 9.1 eV.", "The mean index rises by 0.1974 from 656 to 486 nm, for an Abbe number of 7.6, which doesn't count, since the crystal absorbs at or near those wavelengths.", "Sunlight (AM1.5G) offers 6.6 mA/cm² above the band gap of 2.47 eV, of which a film 500 nm thick on a mirror, with no reflection at its front, absorbs 3.4 by direct transitions. With only the radiative loss of a perfect absorber with that gap, a film's efficiency would be 6.7%.", "The remaining notes are on the crystal's structure and ground state.", "The crystal's relaxation began in space group I4/m with 10 atoms in the primitive cell, and didn't keep that symmetry."]}, "run_times": {"this_property": ["HSE06 single point (20 atoms, 32 k-points, spin-polarised): 67 s on 16 vCPUs (AMD EPYC).", "r²SCAN+U single point with independent-particle optics, 2 runs (20 atoms, 196 k-points, spin-polarised): 3.4 min (1 k-point for the optics, 68 empty bands) and 30 min (96 empty bands) on 16 vCPUs (Intel Xeon).", "Together these used 9.2 vCPU-hours."]}}